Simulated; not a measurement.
{"formula": "Ca8Bi3Sb3", "space_group": "C2", "property": "band gap", "method": {"name": "HSE06, without phonons or spin–orbit coupling", "program": "dft", "known_error": "In our tests HSE06 closed several narrow gaps, of up to 0.3 eV, and an optical one of 0.75 eV. A zero can also be false where the real crystal has a lower symmetry."}, "caution": "The crystal's structure or ground state is in some doubt; see the notes after the results.", "structure": {"cell": {"a": 13.419, "b": 9.494, "c": 9.485, "beta": 134.61}, "sites": [["Ca", "4c", 0.0762, 0, 0.2574], ["Ca", "4c", 0.0777, 0.6471, 0.4029], ["Ca", "4c", 0.1699, 0.2442, 0.7416], ["Ca", "4c", 0.177, 0.3925, 0.1054], ["Bi", "2a", 0, 0.7001, 0], ["Bi", "4c", 0.249, 0.5681, 0.8769], ["Sb", "2b", 0, 0.9428, 0.5], ["Sb", "4c", 0.1241, 0.3235, 0.3746]], "relaxed_in": "r²SCAN+rVV10", "starting_structure": "a guess, made by putting other elements into another crystal's structure, and relaxing or resizing it with learned potentials"}, "values": {"band_gap_eV": 0.0, "band_gap_with_spin_orbit_eV": null}, "ground_state": {"method": "r²SCAN+rVV10", "program": "dft", "energy_above_hull_meV_per_atom": 15, "band_gap_eV": 0.0, "band_gap_with_spin_orbit_eV": 0.0, "magnetic_order": "none"}, "notes_on_the_results": {"notes": ["HSE06 with spin–orbit coupling wasn't run, since so plain a metal would have no gap with it either.", "The remaining notes are on the crystal's structure and ground state.", "Spin–orbit coupling takes the ground state's density of states at the Fermi level from 0.66 to 0.43 per eV per atom. So large a change may come from a sharp peak, and is then unreliable."]}, "run_times": {"this_property": ["HSE06 single point with band energies (14 atoms, 32 k-points, bands at 5 k-points): 2.3 min on 32 vCPUs (AMD EPYC)."]}}